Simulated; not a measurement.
{"material": "PdBi", "family": "compounds of solder joints and wire bonds", "design": {"compound": "PdBi", "pad": "Pd", "solder": "Bi"}, "formula": "PdBi", "started_from": "a measured structure of the plain compound (Bayliss, The Canadian Mineralogist 28, 751, 1990; Crystallography Open Database 9004224)", "space_group_of_that_start": "P6_3/mmc", "method": "r²SCAN, at 0 K, with the cell and atoms relaxed and without spin–orbit coupling", "check_against_measurements": {"summary": "For plain compounds the change of volume passed its check against diffraction, where differences between two missed by 1.6 percentage points (root mean square, 106 crystals), or 2.1 for those of Fe and Co (19). Differences in the heat missed calorimetry's by 11 kJ for each mole of atoms on 44 crystals, and by 9 on 8 of Fe and Co. Young's modulus was compared with measurements on 15, one of them calculated in another structure, while Fe₃Al, tried later, gave no value. The energy above rivals is unchecked.", "properties": {"change of volume": {"bar": "met", "least_change_taken_as_resolved": "2.2 percentage points"}, "heat of reaction": {"bar": "missed, with an error in a change of 11 kJ for each mole of atoms, against a bar of 8 and 27 for predicting no change", "least_change_taken_as_resolved": "11.1 kJ/mol of atoms"}, "Young's modulus": {"bar": "missed, with an error in a ratio of a factor of 1.33, against a bar of 1.22 and 1.58 for predicting no change", "least_change_taken_as_resolved": "34%"}}}, "warnings": "The compound is in the lowest of the ordered structures that were tried, which isn't always the one that is known, and it may form only when hot or under pressure. Most measured compounds of Cu, Ni, Fe and Co give out more heat than is calculated, so a positive heat needn't mean that one doesn't form. The rivals are the elements and a list of binary compounds, calculated in the same way, with no solid solutions or ternary compounds. Phonons aren't tested.", "volume_change_on_forming_from_the_solid_elements_percent": -12.57, "heat_of_formation_kJ_per_mole_of_atoms": -29.49, "energy_above_its_rivals_kJ_per_mole_of_atoms": -7.37, "rivals_lowest_mixture_by_shares_of_the_atoms": {"Pd5Bi2": 0.437, "PdBi2": 0.563}, "largest_move_of_an_atom_on_relaxing_angstrom": 0.0, "largest_strain_of_the_cells_shape_percent": 0.1, "passes_the_test_of_stability": true, "test_of_stability": "On relaxing, no atom moves by over 0.6 Å and the cell's shape strains by at most 12%. The crystal also lies at most 5 kJ for each mole of atoms above its rivals, or, if the compound without additives already lies above its own rivals, at most 5 kJ more than that.", "volume_cubic_angstrom_per_atom": 22.635, "density_g_per_cm3": 11.569, "structure_before_relaxing": {"cell_angstrom": [[4.23, 0.0, 0.0], [-2.115, 3.6633, 0.0], [0.0, 0.0, 5.69]], "symbols": ["Pd", "Pd", "Bi", "Bi"], "fractional_positions": [[0.0, 0.0, 0.0], [0.0, 0.0, 0.5], [0.33333, 0.66667, 0.25], [0.66667, 0.33333, 0.75]]}, "structure_after_relaxing": {"cell_angstrom": [[4.2655, 0.0, 0.0], [-2.1327, 3.694, 0.0], [0.0, 0.0, 5.7462]], "symbols": ["Pd", "Pd", "Bi", "Bi"], "fractional_positions": [[0.0, 0.0, 0.0], [0.0, 0.0, 0.5], [0.33333, 0.66667, 0.25], [0.66667, 0.33333, 0.75]]}, "hill_moduli_GPa": {"young": 72.0, "bulk": 99.2, "shear": 26.1}, "elastic_constants_in_the_relaxed_structures_axes_GPa": [[125.2, 91.5, 81.7, 0.0, 0.0, -0.0], [91.5, 125.2, 81.7, 0.0, -0.0, -0.0], [81.7, 81.7, 132.9, -0.0, -0.0, -0.0], [0.0, 0.0, -0.0, 40.3, 0.0, -0.0], [0.0, -0.0, -0.0, 0.0, 40.3, -0.0], [-0.0, -0.0, -0.0, -0.0, -0.0, 16.8]], "elasticity": "Voigt order xx, yy, zz, yz, xz, xy, with engineering shears, from stresses under strains of about 1% with the atoms relaxed. The moduli are Hill's means for random grains.", "run_times": ["r²SCAN relaxation of the cell, 2 runs (4 atoms): 21 to 25 s each on 4 vCPUs (Intel Xeon).", "r²SCAN relaxation in a strained cell, 3 runs (4 atoms): 21 to 44 s each on 16 vCPUs (AMD EPYC, Intel Xeon).", "r²SCAN relaxation in a strained cell, 2 runs (4 atoms): 29 to 30 s each on 4 vCPUs (Intel Xeon).", "r²SCAN bands in the DFT code (4 atoms): 6 s on 16 vCPUs (AMD EPYC)."]}